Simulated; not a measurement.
{"title": "SnCl₃* → SnCl₂* + Cl*, at neighbouring atoms of two dimers in one row (Si–SnCl₃ and Si–Cl) on Si(001)-2×1", "sort": "decomposition of an adsorbed fragment", "process": "epitaxy on Si from the vapour, or its doping, pretreatment or contamination", "equation": "SnCl₃* → SnCl₂* + Cl*", "surface": "Si(001)-2×1: rows of dimers, eight to a cell. It is clean but for the reacting site. The site is neighbouring atoms of two dimers in one row (Si and Si), of which the first bears SnCl₃ and the second Cl. In the equation, * marks a group on the surface.", "series": [{"series": "decomposition of an adsorbed fragment, as the reaction changes (crystal: Si; face: (001)-2×1; cover of the other sites: none; site: neighbouring atoms of two dimers in one row; other atom's group: Cl)", "what_changes": "the reaction", "here": "SnCl₃* → SnCl₂* + Cl*, at neighbouring atoms of two dimers in one row (Si–SnCl₃ and Si–Cl)"}, {"series": "decomposition of an adsorbed fragment, as the site changes (reaction: SnCl₃* → SnCl₂* + Cl*; crystal: Si; face: (001)-2×1; cover of the other sites: none; other atom's group: Cl)", "what_changes": "the site", "here": "at neighbouring atoms of two dimers in one row (Si–SnCl₃ and Si–Cl)"}, {"series": "decomposition of an adsorbed fragment, as the crystal changes (reaction: SnCl₃* → SnCl₂* + Cl*; face: (001)-2×1; cover of the other sites: none; site: neighbouring atoms of two dimers in one row; other atom's group: Cl)", "what_changes": "the crystal", "here": "Si, at neighbouring atoms of two dimers in one row (Si–SnCl₃ and Si–Cl)"}], "method": {"slab": "The slab has 7 atomic layers, and was built at the bulk's r²SCAN+rVV10 lattice constants. Its lowest two layers are held, as is the underside's ending of H. The top's reconstruction and cover were chosen, and weren't tested against others. For this record DFT relaxed all but the 64 held atoms of the slab's 149 (SnSi₁₁₂H₃₂Cl₄), in a periodic cell of 15.37 by 15.37 Å at 90° (2.36 nm²) that is 25 Å high. Any DFT that went into making the slab beforehand, as for its lattice constants, was done in our DFT code, another plane-wave PAW code.", "dft": "Plane-wave PAW DFT in VASP 6.6.1, with a cutoff of 500 eV, the single k-point (0.25, 0.25), Gaussian smearing of 0.02 eV and a dipole correction. The PAW datasets are VASP's Cl_h, H_GW, Si and Sn_d, whose projectors are applied in real space on slabs. Structures were converged on r²SCAN+rVV10's own forces, to 0.03 eV/Å unless a doubt says otherwise, by our optimiser, in which a learned potential only chooses the next point. Each energy is then a single point from a fresh start, with its total moment held at a whole number. Where a closed shell on a slab had orbitals that polarise easily, or a narrow gap, a start with opposed moments was tried too, and a triplet if that won, if the gap was narrow or, in r²SCAN+rVV10, if one atom had filled and empty levels close together. A molecule with a small gap was tried at other total moments. Other methods began from r²SCAN+rVV10's moments, and on a slab kept an open shell's total. The lowest state is given, and that search can miss a lower one. The values in HSE06-D3(BJ), rev-vdW-DF2 and RPBE are such single points on r²SCAN+rVV10's structures, and not those methods' own minima or saddles. RPBE has no dispersion term, so can put a state that dispersion binds, as it does a large adsorbed molecule, far too high. Short launches in RPBE start each run, seed its spins, and print the charges of r²SCAN+rVV10's orbitals, which they then hold still. Their energies and forces, of which VASP can warn, aren't used.", "search": "Paths were searched with the potential PET-MAD (PET-MAD-S 1.6, learned from r²SCAN without spin), with D3(BJ) added. From 10 choices of reacting atoms it relaxed 107 poses with the bonds half made, tried to climb from 17 of them to saddles, and drove the bonds from 10 other starts, and found 12 paths, repeats included. The choices were of these sorts: the group's Cl moves to a surface Si atom that is bonded to its site, and its Sn atom bonds to a surface Si atom that is bonded to its site; the group's Cl moves to a surface Si atom that is bonded to its site, and its Sn atom bonds to a surface Si atom that is two bonds from its site; the group's Cl moves to a surface Si atom that is bonded to its site, and its Sn atom bonds to a surface Si atom that is three or more bonds from its site; the group's Cl moves to a surface Si atom that is two bonds from its site, and its Sn atom bonds to a surface Si atom that is bonded to its site; the group's Cl moves to a surface Si atom that is two bonds from its site, and its Sn atom bonds to a surface Si atom that is three or more bonds from its site; the group's Cl moves to a surface Si atom that is three or more bonds from its site, and its Sn atom bonds to a surface Si atom that is bonded to its site; the group's Cl moves to a surface Si atom that is three or more bonds from its site, and its Sn atom bonds to a surface Si atom that is two bonds from its site; the group's Cl moves to a surface Si atom that is three or more bonds from its site, and its Sn atom bonds to a surface Si atom that is three or more bonds from its site. 2 of the lowest paths were then tried in DFT. The record gives one that runs downhill from the gas if there is one, and otherwise the lowest, preferring those without side reactions. Each saddle has a negative curvature in DFT, and was followed down on both sides. A lower path, or another reaction altogether, may exist."}, "known_errors": ["This sort of step missed our check against measurements. Against a barrier that we estimated from the measured lifetime of SiH₃ on Si(001) and an assumed prefactor, with zero-point terms added and the lowest of our mechanisms, r²SCAN+rVV10 was 0.34 eV too low (36% of its size). On the same structures the error was 0.34 eV (37%) in HSE06-D3(BJ), 0.53 eV (56%) in rev-vdW-DF2, 0.40 eV (43%) in RPBE. These checks, and any counts of repeated searches, are from calculations in our DFT code, another code. On our DFT code's structures for 81 cases, VASP's barriers and energies differed from that code's by a mean 0.016 eV in r²SCAN+rVV10 (1.4% of their mean size), by 0.009 eV or less in HSE06-D3(BJ) and RPBE (under 1%), and by 0.031 eV in rev-vdW-DF2 (3%). In the 38 quickest of 64 cases that were repeated whole, r²SCAN+rVV10's values differed by a median 0.013 eV (1%). But three of those searches ended with another path or site, and had values up to fourfold, or 1.5 eV, apart.", "In 94 random steps of this kind, a second search with two to four times the tries found a path more than 0.1 eV lower, or one with no barrier, in 6, where barriers averaged 1.0 eV. Six slower ones hadn't ended, and neither search can find a mechanism that wasn't among its routes.", "In our DFT code, a finer k-mesh moved barriers and reaction energies by under 0.01 eV on average (under 1%), and by 0.17 eV at most.", "Energies are electronic ones, extrapolated to no smearing, with no zero-point, thermal or entropy terms and no spin–orbit coupling. They hold for this slab and coverage, and the slab's size wasn't varied for this case."], "doubts": ["Some of these results are doubtful; see the notes after them."], "reacting_bonds": {"site_and_mechanism": "the group's Cl moves to a surface Si atom that is three or more bonds from its site, and its Sn atom bonds to a surface Si atom that is three or more bonds from its site", "bonds_to_form": ["Cl149–Si10", "Sn146–Si8"], "bonds_to_break": ["Sn146–Cl149"]}, "outcome": "One saddle was found on the path.", "values": [{"quantity": "barrier", "definition": "The energy of the saddle less that of the surface before the step. The path itself starts 0.27 eV above the latter, and no barrier between those two was calculated.", "eV": null, "withheld_because": ["In the surface before the step all three Cl atoms are already bonded to Si, so this path only moves the Sn between them, and isn't the equation's step."]}, {"quantity": "reverse barrier", "definition": "The energy of the saddle less that of the path's end.", "eV": null, "withheld_because": ["In the surface before the step all three Cl atoms are already bonded to Si, so this path only moves the Sn between them, and isn't the equation's step."]}, {"quantity": "reaction energy", "definition": "The energy of the path's end less that of the surface before the step. It's negative where the step releases energy. The product is the minimum in which this path ends, relaxed again from a start with unpaired spins, and may not be the lowest.", "eV": null, "withheld_because": ["In the surface before the step all three Cl atoms are already bonded to Si, so this path only moves the Sn between them, and isn't the equation's step."]}], "notes": ["A separate search over sites and conformers found no product of this equation alone that lies more than 0.05 eV below this path's.", "No rate is given, since the barrier or the vibrations that were calculated don't support one.", "HSE06-D3(BJ)'s values, and any that build on them, are less sure for the saddle, where r²SCAN+rVV10's gap is under 0.3 eV, since exact exchange on so few k-points can open a false gap.", "HSE06-D3(BJ)'s exact exchange is on VASP's coarser grid (PRECFOCK = Fast). "], "states": {"about": "All of these are r²SCAN+rVV10's, unless a key names another method. An atom's number is its place in the cell, and a bonded neighbour is any atom within about 1.3 times the sum of the covalent radii, which at a saddle can be a mere contact. Energies count from the surface before the step, with any arriving gas far away. An imaginary wavenumber is from DFT's curvature along a direction that the optimiser's model gave, so its size is roughly a lower limit. An atom's moment is that within its Voronoi cell. A slab's gap and edges are those of the whole thin slab at its k-points, surface states and underside included, so they aren't the material's own. Those points omit Γ, so they can overstate even the slab's gap, and serve only to compare states. The dipole is the whole cell's, and is positive where its positive end is on top. Bader's charges are left out where their basins were doubtful, and on a slab with covalent bonds between like atoms, where their signs can mislead. Hirshfeld's are on another scale, and are usually several times smaller. ", "in_order": [{"state": "the surface before the step", "is": "a minimum", "energy_eV": 0.0, "lengths_Å": {"Cl149–Si10": 2.19, "Sn146–Si8": 5.26, "Sn146–Cl149": 2.91}, "bonded_neighbours_Å": {"Si8": "Si20 2.39, Si24 2.39, Si7 2.42", "Si10": "Cl149 2.19, Si22 2.34, Si26 2.34, Si9 2.42", "Sn146": "Si11 2.67, Cl147 2.69, Cl149 2.91", "Cl149": "Si10 2.19, Sn146 2.91"}, "hirshfeld_charges_e": {"Si8": -0.11, "Si10": 0.09, "Sn146": 0.37, "Cl149": -0.08}, "moments_muB": {"cell": 0.0, "Si16": 0.66, "Si9": -0.63}, "gap_eV": {"r²SCAN+rVV10": 0.56, "HSE06-D3(BJ)": 0.89}, "band_edges_from_the_vacuum_eV": {"r²SCAN+rVV10": {"highest_filled": -5.1, "lowest_empty": -4.54}, "HSE06-D3(BJ)": {"highest_filled": -5.27, "lowest_empty": -4.37}}, "dipole_e_Å": -0.1}, {"state": "the path's start", "is": "a minimum", "energy_eV": 0.27, "lengths_Å": {"Cl149–Si10": 2.26, "Sn146–Si8": 5.31, "Sn146–Cl149": 2.77}}, {"state": "the saddle", "is": "a saddle", "energy_eV": 0.58, "lengths_Å": {"Cl149–Si10": 2.1, "Sn146–Si8": 4.05, "Sn146–Cl149": 4.74}, "angles_deg": {"Sn146–Cl149–Si10": 125, "Cl149–Sn146–Si8": 126}, "bonded_neighbours_Å": {"Si8": "Si24 2.38, Si20 2.39, Si7 2.41", "Si10": "Cl149 2.10, Si22 2.36, Si26 2.36, Si9 2.45", "Sn146": "Si11 2.68, Cl147 2.77, Cl148 2.93", "Cl149": "Si10 2.10"}, "hirshfeld_charges_e": {"Si8": -0.1, "Si10": 0.08, "Sn146": 0.38, "Cl149": -0.15}, "gap_eV": {"r²SCAN+rVV10": 0.14, "HSE06-D3(BJ)": 0.4}, "dipole_e_Å": -0.09, "other_bonds_since_the_reactants": "Sn146–Cl148 formed"}, {"state": "the path's end", "is": "a minimum", "energy_eV": -0.1, "lengths_Å": {"Cl149–Si10": 2.08, "Sn146–Si8": 2.96, "Sn146–Cl149": 5.85}, "bonded_neighbours_Å": {"Si8": "Si24 2.37, Si7 2.39, Si20 2.42, Sn146 2.96", "Si10": "Cl149 2.08, Si26 2.36, Si22 2.36, Si9 2.41", "Sn146": "Cl147 2.84, Cl148 2.91, Si11 2.89, Si8 2.96", "Cl149": "Si10 2.08"}, "hirshfeld_charges_e": {"Si8": -0.07, "Si10": 0.09, "Sn146": 0.27, "Cl149": -0.12}, "moments_muB": {"cell": 0.0, "Si16": -0.65, "Si9": 0.63}, "gap_eV": {"r²SCAN+rVV10": 0.7, "HSE06-D3(BJ)": 1.04}, "dipole_e_Å": -0.16, "other_bonds_since_the_reactants": "Sn146–Cl148 formed"}]}, "structures": {"about": "Positions in Å of the reacting groups and the atoms that hold them, with the vacuum along +z. The slab is periodic in its plane, so two bonded atoms may be printed a cell apart. The minima and saddles are r²SCAN+rVV10's.", "the path's start": "Si7 8.49 3.93 14.84; Si8 10.87 3.92 15.28; Si9 0.73 7.67 15.38; Si10 3.14 7.66 14.83; Si11 8.28 7.65 14.93; Si20 11.43 2.10 13.85; Si22 3.73 5.67 13.74; Si24 11.40 5.70 13.79; Si26 3.72 9.68 13.77; Sn146 7.09 7.07 17.27; Cl147 7.41 4.42 16.76; Cl148 11.38 7.72 16.92; Cl149 4.43 7.59 16.68", "the saddle": "Si7 8.46 3.88 14.81; Si8 10.82 3.97 15.26; Si9 0.66 7.68 15.32; Si10 3.08 7.68 14.96; Si11 8.37 7.60 14.96; Si20 11.43 2.12 13.88; Si22 3.71 5.72 13.79; Si24 11.43 5.69 13.73; Si26 3.70 9.64 13.80; Sn146 8.66 6.61 17.44; Cl147 7.46 4.21 16.75; Cl148 11.32 7.71 16.89; Cl149 4.08 7.67 16.81", "the path's end": "Si7 8.32 3.83 14.73; Si8 10.66 4.06 15.16; Si9 0.80 7.68 14.94; Si10 3.21 7.68 14.94; Si11 8.50 7.50 15.12; Si20 11.39 2.10 13.94; Si22 3.74 5.70 13.78; Si24 11.40 5.72 13.64; Si26 3.75 9.67 13.79; Sn146 9.51 5.81 17.24; Cl147 7.41 3.98 16.69; Cl148 11.72 7.62 16.72; Cl149 3.97 7.68 16.87"}, "notes_on_the_results": {"doubts": ["A further relaxation, which began with an unpaired electron on each lone dangling bond, lowered the surface before the step by 0.27 eV and the path's end by 0.45 eV in r²SCAN+rVV10, and the values use that form. The way to it wasn't calculated, and any other state with two such bonds may be too high by about as much.", "As relaxed, the surface differs from the surface as it was built and described: it has gained 3 Si–Cl bonds and has lost 1 Sn–Cl bond."]}, "run_times": ["relaxations with the learned potential PET-MAD and D3(BJ) (149 atoms): 172 s on 8 vCPUs (Intel Xeon).", "r²SCAN+rVV10 relaxation in VASP, with the learned potential PET-MAD choosing the steps, 11 runs (149 to 152 atoms): 591 to 4,817 s each on 32 vCPUs (AMD EPYC, Intel Xeon).", "r²SCAN+rVV10 single point in VASP, after a rough start in RPBE, 12 runs (149 atoms): 2,575 to 5,208 s each on 32 vCPUs (AMD EPYC, Intel Xeon).", "search for the step's paths with the learned potential PET-MAD and D3(BJ) (149 atoms): 2,491 s on 16 vCPUs (AMD EPYC).", "r²SCAN+rVV10 search for saddles and their ends in VASP, with the learned potential PET-MAD choosing the steps (149 atoms): 8,436 s on 32 vCPUs (Intel Xeon).", "rev-vdW-DF2 single point in VASP, after a rough start in RPBE, 5 runs (149 atoms): 787 to 2,091 s each on 16 vCPUs (AMD EPYC, Intel Xeon).", "RPBE single point in VASP, after a rough start in RPBE, 5 runs (149 atoms): 670 to 1,813 s each on 16 vCPUs (AMD EPYC, Intel Xeon).", "HSE06-D3(BJ) single point in VASP, after a rough start in RPBE, 5 runs (149 atoms): 2,265 to 10,970 s each on 32 vCPUs (AMD EPYC, Intel Xeon).", "r²SCAN+rVV10 force constants by finite differences in VASP, 5 runs (149 atoms): 7,416 to 19,607 s each on 32 vCPUs (AMD EPYC, Intel Xeon).", "search for the lowest product with the learned potential PET-MAD and D3(BJ) (149 atoms): 296 s on 16 vCPUs (Intel Xeon)."]}